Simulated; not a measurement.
{"formula": "BaMg2ZnSe4", "space_group": "Cmcm", "property": "spin–orbit splittings at the band edges", "method": {"name": "r²SCAN with spin–orbit coupling", "program": "dft", "known_error": "In our tests on 11 semiconductors with no atom heavier than tellurium, r²SCAN's split-off energies were typically 5% under the measured ones (in Carrier and Wei, arXiv:cond-mat/0403409), while its gaps are usually too narrow, and its spin splittings have had only one test against measurement (Sakano et al., arXiv:1205.3005)."}, "notes": ["The bands, and so the gap, were made self-consistent with spin–orbit coupling, with no atom moved.", "The crystal has an inversion, which with time reversal keeps every level twofold, so no band's spins are split.", "Coordinates of k are in the reciprocal axes of the conventional cell.", "The remaining notes are on the crystal's structure and ground state.", "The gap in r²SCAN+rVV10 is typically 20 to 30% too narrow, by our tests."], "values": {"r²SCAN_gap_without_the_coupling_eV": 2.28, "r²SCAN_gap_with_the_coupling_eV": 2.2, "valence_top_at": "Γ", "conduction_bottom_at": "zone-boundary point k = (0, 1, 0)", "valence_spin_splitting_meV": 0, "valence_spin_splitting_coefficient_α_eV_Å": 0, "conduction_spin_splitting_meV": 0, "conduction_spin_splitting_coefficient_α_eV_Å": 0}, "structure": {"cell": {"a": 4.03, "b": 13.692, "c": 13.946}, "sites": [["Ba", "4c", 0, 0.122, 0.25], ["Mg", "8f", 0, 0.3749, 0.0509], ["Zn", "4c", 0, 0.8417, 0.25], ["Se", "4a", 0, 0, 0], ["Se", "4c", 0, 0.441, 0.25], ["Se", "8f", 0, 0.2565, 0.6074]], "relaxed_in": "r²SCAN+rVV10", "starting_structure": "a calculated one from the Alexandria database"}, "ground_state": {"method": "r²SCAN+rVV10", "program": "dft", "energy_above_hull_meV_per_atom": 77, "magnetic_order": "none"}, "notes_on_the_results": {"notes": ["Without the coupling, the conduction edge at the zone-boundary point k = (0, 1, 0) has three levels within 281 meV. With it, the second pair of levels there lies 164 meV higher than the first, and the third 281 meV higher. The closest fit to one threefold level has a split-off energy of under 1 meV. That doesn't count as a value, since unrelated levels can fit so small an energy by chance.", "Without the coupling, the valence edge isn't a threefold level that lies clear of the other bands, so it gets no split-off energy."]}, "run_times": {"this_property": ["r²SCAN single point, 2 runs (16 atoms): 12 s (24 k-points) and 27 s (96 k-points) on 4 vCPUs (AMD EPYC).", "r²SCAN single point with band energies (16 atoms, 24 k-points, bands at 60 k-points): 15 s on 16 vCPUs (AMD EPYC).", "r²SCAN single point with band energies (16 atoms, 24 k-points, bands at 20 k-points): 21 s on 4 vCPUs (AMD EPYC).", "r²SCAN+SOC single point with band energies (16 atoms, 24 k-points, with a search for the band edges over many further k-points): 20 s on 16 vCPUs (AMD EPYC).", "Together these used 13 vCPU-minutes."]}}